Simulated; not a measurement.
{"formula": "BaSb2O6", "space_group": "Fddd", "property": "lattice thermal conductivity", "of": {"temperature_K": 300}, "method": {"name": "the phonons' Boltzmann equation by relaxation times, with three-phonon and isotope scattering, and wave-like tunnelling between branches, on forces from r²SCAN", "program": "The DFT code and phono3py 4.13, with our own scripts for the force constants", "known_error": "In our tests near 300 K, some in PBEsol, crystals that were too anharmonic for this method or had imaginary modes came out at 0.3 to 4 times the measured value."}, "notes": ["The crystal is taken as perfectly ordered, and any mixing of its elements on one kind of site, as in a solid solution, would usually lower the conductivity, and greatly if their masses differ widely.", "An element's sites are numbered in the order in which the structure lists them.", "Wavevectors q are in the reciprocal axes of the conventional cell.", "The values leave out spin–orbit coupling.", "The remaining notes are on the crystal's structure and ground state.", "The gap in r²SCAN is typically 20 to 30% too narrow, by our tests."], "caution": "Some of these results are doubtful; see the notes after them.", "structure": {"origin_choice": 2, "cell": {"a": 7.673, "b": 7.904, "c": 18.361}, "sites": [["Ba", "8a", 0.125, 0.125, 0.125], ["Sb", "16g", 0.125, 0.125, 0.5399], ["O", "16e", 0.4635, 0.125, 0.125], ["O", "32h", 0.0871, 0.3761, 0.0252]], "relaxed_in": "r²SCAN", "starting_structure": "a guess, made by putting other elements into another crystal's structure, and relaxing or resizing it with learned potentials"}, "values": {"conductivity_W_per_m_K": null}, "ground_state": {"method": "r²SCAN", "program": "dft", "energy_above_hull_meV_per_atom": 51, "magnetic_order": "none"}, "notes_on_the_results": {"notes": ["The conductivity isn't settled, since the fitted force constants give imaginary phonons, among them one of 16i cm⁻¹ at q = (1/2, 0, 0) (in the Brillouin zone of Fddd), moving the atoms mostly along c, with 46% of its kinetic energy on Sb, 29% on Ba and 26% on O (15% on O2 and 11% on O1), so the crystal may be unstable at 0 K in this method, though the error from the fit or the k-points can be as large in a soft mode.", "With the imaginary modes simply left out, phono3py gives 5.2 W/(m K) at 300 K, as a mean over directions, with principal values from 4.2 to 6.9. That is by relaxation times and tunnelling, and without four-phonon scattering. It may be far off, and counts as no value. In our test in DFT, five real crystals with modes of up to 110i cm⁻¹ came out at 0.3 to 1.9 times their measured conductivities.", "Its harmonic spectrum, by frozen waves, leaves it unsettled whether any mode is imaginary. The lowest came out at 7i cm⁻¹ at q = (0, 0, 1/3).", "The remaining notes are on the crystal's structure and ground state.", "The crystal lies 51 meV per atom above another structure of this formula, a measured one (COD 2009658) in space group P-31m."]}, "run_times": {"this_property": ["Drawing of randomly displaced supercells: 2 s on 4 vCPUs (AMD EPYC).", "r²SCAN single point, 68 runs: from 5 s (54 atoms, 6 k-points) to 21 s (90 atoms, 2×2×2 k-mesh) on 16 vCPUs, summing to 11 min.", "r²SCAN single point, 14 runs: from 12 s (54 atoms, 4 k-points) to 22 s (72 atoms, 3 k-points) on 4 vCPUs (AMD EPYC), summing to 4.0 min.", "r²SCAN DFPT permittivity and Born charges with their ground state (18 atoms, 32 k-points, further k-points of its own for the field's response): 18 s on 16 vCPUs (AMD EPYC).", "phono3py, harmonic phonons, after a fit of force constants to given forces (18 atoms, 420 q-points): 60 s on 16 vCPUs (Intel Xeon).", "phono3py, phonon Boltzmann transport by relaxation times with three-phonon scattering, after a fit of force constants to given forces (18 atoms, 420 q-points): 2.7 min on 16 vCPUs (Intel Xeon).", "Together these used 4.4 vCPU-hours."]}}